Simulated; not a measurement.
{"formula": "Sm3DyHo4", "space_group": "Pmn2_1", "property": "pair of antisites", "of": {"defect": "Dy and Sm on each other's sites", "charge": 0}, "method": {"name": "r²SCAN supercell, relaxed in a fixed cell", "program": "our DFT code", "known_error": "It wasn't checked against measurement; in our tests larger cells changed it by up to 0.52 eV, and may change it by more where the two atoms aren't neighbours or leave their sites."}, "notes": ["Two nearby atoms of unlike elements, from among Dy, Ho and Sm, were exchanged in a ferromagnetic supercell of 48 atoms that repeats every 9.6 Å, and all atoms were relaxed in the fixed cell.", "An element's sites are numbered in the order in which the structure lists them.", "The remaining notes are on the crystal's structure and ground state.", "Sm, Dy and Ho are calculated as trivalent, with their 4f electrons held in the core, so those moments and levels are left out. Their PAW files are pslibrary's, regenerated with an added f projector that was set by agreement with VASP."], "caution": "The crystal's structure or ground state is in some doubt; see the notes after the results.", "structure": {"cell": {"a": 11.573, "b": 7.259, "c": 6.284}, "sites": [["Sm", "2a", 0, 0.1276, 0], ["Sm", "4b", 0.2493, 0.1277, 0.3383], ["Dy", "2a", 0, 0.871, 0.5016], ["Ho", "2a", 0, 0.3782, 0.5069], ["Ho", "2a", 0, 0.6219, 0.0046], ["Ho", "4b", 0.2487, 0.622, 0.3358]], "relaxed_in": "r²SCAN", "starting_structure": "a calculated one from the Alexandria database"}, "values": {"energy_to_exchange_two_nearby_atoms_eV": 0.0}, "ground_state": {"method": "r²SCAN", "program": "our DFT code", "energy_above_hull_meV_per_atom": null, "magnetic_order_without_4f_moments": "ferromagnetic", "kind_of_order_is_decided_in_this_method": false}, "notes_on_the_results": {"notes": ["The cheapest pair is Dy–Sm2 (3.58 Å), whose exchange takes 0.00 eV.", "The mean distance to the atoms that were nearest to each site goes from 3.61 to 3.62 Å with Sm on Dy's site (5 Sm, 1 Dy and 6 Ho) and from 3.61 to 3.60 Å with Dy on Sm2's site (5 Sm, 1 Dy and 6 Ho).", "The exchanged atoms' moments: Sm +0.3 μB, against +0.3 on its own site; Dy +0.3 μB, against +0.3 on its own site. Each is counted in a sphere whose size follows the atom's shortest bond, so part of a change can come from that.", "A learned potential (PET-OMat) gave DFT its first guesses, and found no other low minimum by pushing the atoms around this pair, leaving aside any in which it goes back. Also relaxed: Ho2–Sm2 (3.58 Å), at the same energy; Ho2–Sm1 (3.67 Å), at the same energy; Dy–Sm1 (3.66 Å), at the same energy; Dy–Sm1 (3.64 Å), at the same energy; Ho1–Sm2 (3.57 Å), at the same energy; Ho2–Sm1 (3.59 Å), at the same energy; Dy–Ho1 (3.58 Å), 0.01 eV higher; Ho1–Sm1 (3.59 Å), 0.01 eV higher; Ho1–Sm1 (3.67 Å), 0.01 eV higher; Dy–Ho2 (3.61 Å), 0.01 eV higher; Dy–Ho2 (3.64 Å), 0.01 eV higher; Ho3–Sm2 (3.62 Å), 0.01 eV higher; and 6 more.", "The remaining notes are on the crystal's structure and ground state.", "The magnetic order is undecided, since the lowest states are too close to rank with confidence. DFT often gives a metal weak moments, outside its 4f shells, that the real one lacks, so this one's may not be real. In the real crystal, ordered 4f spins can induce such weak moments, and set their order.", "Its lanthanide's own metal may have a lower magnetic order or stacking than we have counted, which could raise the energy above the hull slightly."]}, "run_times": {"this_property": ["The learned potential PET-OMat, relaxations of a supercell with an antisite pair (48 atoms, 19 defect positions): 30 s on 16 vCPUs (AMD EPYC).", "Our DFT code, r²SCAN relaxation in a fixed cell, 20 runs (48 atoms, 12 k-points, spin-polarised): from 95 s to 5.2 min (both of those: 3 steps) on 16 vCPUs, summing to 47 min.", "Our DFT code, r²SCAN single point, 20 runs (spin-polarised): from 6.7 min (16 atoms, 270 k-points) to 30 min (48 atoms, 90 k-points) on 16 vCPUs, summing to 6.8 h.", "Our DFT code, r²SCAN single point (16 atoms, 36 k-points, spin-polarised): 5.2 min on 4 vCPUs (Intel Xeon).", "Together these used 121 vCPU-hours.", "Its runs, timed or not, include those on the perfect crystal."]}}